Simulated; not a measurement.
{"formula": "Ca2MgS3", "space_group": "P-3m1", "property": "lattice thermal conductivity", "of": {"temperature_K": 600}, "method": {"name": "the phonons' Boltzmann equation with three-phonon, four-phonon and isotope scattering, and wave-like tunnelling between branches, on forces from r²SCAN", "program": "The DFT code, phono3py 4.13 and FourPhonon 1.3, with our own scripts for the force constants", "known_error": "In our test of r²SCAN near 300 K on 44 crystals that are bonded in three dimensions, it lay typically 13% above single crystals' measured values and 50% above polycrystals', and one in ten was off by a factor of 2."}, "notes": ["Ca and Mg are ordered here on sites with like surroundings, over which a real sample may mix them at random. The conductivity is the ordered model's. Scattering by disorder is left out, so the disordered alloy's may be several times lower, above all where it mixes unlike masses.", "The conductivity is a mean over directions, for the perfect lattice as it is at 0 K, whether or not that survives to this temperature.", "The force constants were fitted to the forces in 124 randomly displaced supercells, with Born charges found by perturbation theory with r²SCAN.", "The strongest bonds set the cubic forces' share, which says little of a loosely held atom.", "The carriers' medians are weighted by the heat that each mode carries, and that of the free path needn't be the product of the other two. These medians follow whichever modes still carry the heat, so more scattering can raise them.", "Branches are counted from the lowest at each wavevector.", "The phonons' mesh has 2,023 wavevectors, and a listed mode's share of the heat is that of all its equivalent wavevectors together. The modes nearest Γ also stand for the longer waves that the mesh misses, so their shares, and those of the lowest frequencies, depend on the mesh. The four-phonon rates are sampled at random, so the lifetime and share of a mode that is scattered mostly that way can be far off.", "Tunnelling between branches is in the conductivity, and is left out of the shares of the heat and of the medians.", "An element's sites are numbered in the order in which the structure lists them.", "Wavevectors q are in the reciprocal axes of the conventional cell.", "The remaining notes are on the crystal's structure and ground state.", "The gap in r²SCAN is typically 20 to 30% too narrow, by our tests."], "values": {"conductivity_W_per_m_K": 4.0, "conductivity_by_axis_W_per_m_K": {"a": 3.8, "b": 3.8, "c": 4.5}, "isotopically_pure_conductivity_W_per_m_K": 4.1, "conductivity_in_100_nm_grains_W_per_m_K": 3.5, "conductivity_by_axis_within_one_100_nm_grain_W_per_m_K": {"a": 3.4, "b": 3.4, "c": 3.7}, "frequency_below_which_heat_is_carried_in_100_nm_grains_cm-1": {"50%": 130, "90%": 246}, "percent_of_heat_by_the_lowest_three_branches_in_100_nm_grains": 53, "lattice_thermal_diffusivity_mm2_per_s": 2.1, "isochoric_heat_capacity_MJ_per_m3_K": 1.91, "heat_carriers": {"median_free_path_nm": 6.8, "median_speed_km_per_s": 3.3, "median_lifetime_ps": 2.0, "percent_of_heat_capacity_that_carries_half_the_heat": 4.3}, "frequency_below_which_heat_is_carried_cm-1": {"50%": 120, "90%": 233}, "percent_of_heat_by_frequency_cm-1": {"0 to 50": 18, "50 to 100": 21, "100 to 150": 30, "150 to 200": 15, "200 to 250": 8, "250 to 300": 6, "over 300": 2}, "percent_of_heat_by_branch": {"1": 21, "2": 19, "3": 19, "4": 6, "5": 7, "6": 4, "7 to 18": 24}, "modes_that_carry_the_most_heat": [{"branch": 2, "at": "q = (1/17, 0, 1/7)", "equivalent_wavevectors": 6, "frequency_cm-1": 30, "speed_km_per_s": 3.8, "lifetime_ps": 59, "percent_of_heat": 3.7}, {"branch": 3, "at": "q = (0, 0, 1/7)", "equivalent_wavevectors": 2, "frequency_cm-1": 34, "speed_km_per_s": 6.8, "lifetime_ps": 41, "percent_of_heat": 2.9}, {"branch": 1, "at": "q = (1/17, 0, 1/7)", "equivalent_wavevectors": 6, "frequency_cm-1": 29, "speed_km_per_s": 3.8, "lifetime_ps": 34, "percent_of_heat": 2.1}, {"branch": 3, "at": "q = (1/17, 0, 0)", "equivalent_wavevectors": 6, "frequency_cm-1": 39, "speed_km_per_s": 6.7, "lifetime_ps": 7.5, "percent_of_heat": 1.7}, {"branch": 3, "at": "q = (0, 1/17, 1/7)", "equivalent_wavevectors": 6, "frequency_cm-1": 52, "speed_km_per_s": 6.8, "lifetime_ps": 8.2, "percent_of_heat": 1.6}, {"branch": 1, "at": "q = (0, 1/17, 2/7)", "equivalent_wavevectors": 6, "frequency_cm-1": 45, "speed_km_per_s": 3.9, "lifetime_ps": 28, "percent_of_heat": 1.4}, {"branch": 1, "at": "q = (0, 1/17, 1/7)", "equivalent_wavevectors": 6, "frequency_cm-1": 30, "speed_km_per_s": 3.9, "lifetime_ps": 13, "percent_of_heat": 0.8}, {"branch": 1, "at": "q = (2/17, 1/17, 1/7)", "equivalent_wavevectors": 12, "frequency_cm-1": 61, "speed_km_per_s": 3.6, "lifetime_ps": 10, "percent_of_heat": 0.8}], "heat_capacity_weighted_anharmonic_linewidth_percent_of_frequency": 3.5, "that_linewidth_without_four_phonon_scattering_percent": 1.8, "cubic_forces_at_classical_thermal_displacements_percent_of_harmonic": 25, "four_phonon_percent_of_heat_carrying_phonons_scattering": 27, "tunnelling_percent_of_conductivity": 11}, "structure": {"cell": {"a": 3.913, "c": 9.589}, "sites": [["Ca", "2d", "1/3", "2/3", 0.3252], ["Mg", "1a", 0, 0, 0], ["S", "1b", 0, 0, 0.5], ["S", "2d", "1/3", "2/3", 0.8507]], "relaxed_in": "r²SCAN", "starting_structure": "a calculated one from the Open Quantum Materials Database"}, "ground_state": {"method": "r²SCAN", "program": "dft", "energy_above_hull_meV_per_atom": 26, "magnetic_order": "none"}, "notes_on_the_results": {"notes": ["The conductivity would be 57% higher without four-phonon scattering, and 1% lower in the relaxation-time approximation. The rise without four-phonon scattering is more than those collisions' share suggests, partly since it rests on modes with little other scattering, which are sampled coarsely.", "Our own correction for the longest sound waves, which phono3py's mesh samples poorly, gives 5% of the conductivity.", "The grains' walls are taken to scatter every phonon. The conductivity in grains includes 0.46 W/(m K) of tunnelling, which was calculated again with the walls' scattering added to the modes' widths. The values by axis within one grain include tunnelling.", "Tunnelling isn't calculated again for the mean values without four-phonon scattering and with one isotope of each element, but is held at 0.46 W/(m K).", "By the fitted force constants, the lowest optical mode at Γ is 128 cm⁻¹, moving the atoms mostly perpendicular to c, with 61% of its kinetic energy on Ca and 39% on S (39% on S2); and the lowest mode of the waves that double the cell, at A, is 66 cm⁻¹, moving the atoms mostly perpendicular to c, with 57% of its kinetic energy on Ca and 43% on S (26% on S1 and 18% on S2). A mode can be low because its atoms are heavy, so these shares needn't show which atom is held most loosely.", "A separate calculation of its harmonic spectrum, by frozen waves, found no imaginary mode at its own wavevectors."]}, "run_times": {"this_property": ["Drawing of randomly displaced supercells: 1 s on 4 vCPUs (AMD EPYC).", "r²SCAN single point, 122 runs: from 7 s (18 atoms, 20 k-points) to 18 s (30 atoms, 12 k-points) on 4 vCPUs (AMD EPYC), summing to 26 min.", "r²SCAN single point, 6 runs: from 7 s (18 atoms, 48 k-points) to 13 s (30 atoms, 36 k-points) on 16 vCPUs, summing to 62 s.", "r²SCAN DFPT permittivity and Born charges with their ground state (6 atoms, 72 k-points, further k-points of its own for the field's response): 21 s on 4 vCPUs (AMD EPYC).", "phono3py and FourPhonon, phonon Boltzmann transport with three-phonon scattering and randomly sampled four-phonon processes, after a fit of force constants to given forces (6 atoms, 2,023 three-phonon q-points): 2.4 min on 16 vCPUs (AMD EPYC).", "Together these used 2.7 vCPU-hours."]}}